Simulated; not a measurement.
{"formula": "Be3Al2Si6O18", "space_group": "P6/mcc", "property": "relaxed structure and ground state", "method": {"name": "PBEsol", "program": "dft", "in_general": "The crystal is relaxed with density functional theory in a plane-wave PAW code, using PBEsol, a GGA functional, with spin. DFT starts from a learned potential's guess (PET-MAD or PET-OMat) where that lies near the starting structure, and from the starting structure too where the guess goes far. A few collinear magnetic orders are tried wherever a moment survives, and the relaxation keeps the starting symmetry unless such an order lowers it. All this is at 0 K, for perfectly ordered crystals, without zero-point energy, spin–orbit coupling, a Hubbard U or long-range dispersion forces."}, "structure": {"cell": {"a": 9.239, "c": 9.244}, "sites": [["Be", "6f", 0.5, 0, 0.25], ["Al", "4c", "1/3", "2/3", 0.25], ["Si", "12l", 0.1156, 0.3885, 0], ["O", "12l", 0.0739, 0.7636, 0], ["O", "24m", 0.1452, 0.4994, 0.1458]], "relaxed_in": "PBEsol", "starting_structure": "a measured one from the Crystallography Open Database", "before_relaxation": {"space_group": "P6/mcc", "cell": {"a": 9.208, "c": 9.188}, "sites": [["Be", "6f", 0.5, 0, 0.25], ["Al", "4c", "1/3", "2/3", 0.25], ["Si", "12l", 0.1159, 0.3876, 0], ["O", "12l", 0.0734, 0.7631, 0], ["O", "24m", 0.1456, 0.4985, 0.1453]]}}, "values": {"volume_Å3_per_atom": 11.78, "density_g_per_cm3": 2.61, "formation_energy_eV_per_atom": -2.896, "band_gap_eV": 5.4, "least_direct_gap_eV": 5.47, "magnetic_order": "none"}, "measured": ["Measured at an unlisted temperature: a = 9.208 Å and c = 9.188 Å (Hazen et al., American Mineralogist 71, 977, 1986; COD 9001018). The relaxed volume is 1.3% larger. In the measured cell, the relaxed fractional coordinates put every atom within 0.02 Å of its measured place."], "notes_on_the_results": {"notes": ["Relaxed Be₃Al₂Si₆O₁₈: space group P6/mcc, 58 atoms in the primitive cell, 11.78 Å³ per atom, 2.61 g/cm³", "Neighbours: Be has 4 O at 1.65 Å [BeO₄, with angles of 91, 109 and 132°]. Al has 6 O at 1.91 Å [AlO₆ octahedron, angles 76 to 97°]. Si has 4 O (1 at 1.60, 1 at 1.61 and 2 at 1.63 Å) [SiO₄ tetrahedron]. O1 has 2 Si at 1.60 and 1.61 Å (168° apart). O2 has 1 Si at 1.63 Å, 1 Be at 1.65 Å and 1 Al at 1.91 Å. The shortest Be–Al distance is 2.67 Å, Be–Si 2.94 Å, Si–Si 3.19 Å and Al–Si 3.29 Å.", "Formation energy: −2.896 eV per atom, from hcp Be (space group P6_3/mmc), fcc Al (space group Fm-3m), Si (space group Fd-3m) and O₂ molecules.", "Magnetism: no moments survive from a start with parallel spins.", "Band gap (PBEsol): 5.40 eV, indirect, from K to Γ. The least direct gap is 5.47 eV, at Γ."]}, "run_times": {"this_calculation": ["The learned potential PET-MAD, first guess at the structure, which DFT may not use (58 atoms): 14 s on 4 vCPUs (Intel Xeon).", "PBEsol single point (58 atoms, 3×3×3 k-mesh, spin-polarised): 12 s on 16 vCPUs (AMD EPYC).", "PBEsol single point (58 atoms, 4×4×4 k-mesh): 15 s on 4 vCPUs (AMD EPYC).", "PBEsol relaxation (58 atoms, 3×3×3 k-mesh, 6 steps): 32 s on 16 vCPUs (Intel Xeon).", "PBEsol single point with band energies, 3 runs (58 atoms, 3×3×3 k-mesh): from 8 s (bands at 12 k-points) to 13 s (bands at 14 k-points) on 16 vCPUs, summing to 34 s.", "Together these used 23 vCPU-minutes."]}}